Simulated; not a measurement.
{"formula": "RuCuZn", "space_group": "P4/nmm", "property": "optical response and colour of a metal", "method": {"name": "r²SCAN", "program": "dft", "known_error": "In our tests on 21 metals, its reflectance near 633 nm missed the measured one by 4 percentage points in the median, but by 19 to 28 in copper, TiN and AuAl₂, and in an earlier test by 38 in VN."}, "notes": ["The spectrum is that of independent particles, without local fields or spin–orbit coupling. The free electrons' damping isn't calculated, but taken as 0.1 eV. The transitions between bands are smeared by 0.1 eV, and their lifetimes, which would smooth peaks and dips, are left out.", "A reflectance is a flat surface's at normal incidence, and the colour is that of its mirror reflection in daylight. They and ε are means over polarisations. The film is free-standing and has that mean ε, and the sunlight is AM1.5G. The sphere is far smaller than the wavelength, and a value for a range is a mean over photon energy. The dip is the lowest clear local minimum from 390 to 750 nm, and its place is only rough.", "r²SCAN puts the filled d bands of Cu too high, so any transitions from them begin too low, in a true metal by some tenths of an eV.", "The lowest plasmon is taken as the first energy at which ε₁ rises through zero with an ε₂ under 2, or under 5 if that zero is sharp. The strongest peak of energy loss can lie far higher. Over 8 eV ε₁ often grazes zero, so the plasmon can be many eV wide, and another zero could have counted. Its energy hasn't been tested against measurement."], "structure": {"origin_choice": 2, "cell": {"a": 2.76, "c": 10.115}, "sites": [["Ru", "2c", 0.25, 0.25, 0.0817], ["Cu", "2c", 0.25, 0.25, 0.4237], ["Zn", "2c", 0.25, 0.25, 0.7373]], "relaxed_in": "r²SCAN", "starting_structure": "a calculated one from the Alexandria database"}, "values": {"unscreened_plasma_energy_of_free_electrons_eV": 5.22, "least_unscreened_plasma_energy_over_polarisations_eV": 3.49, "polarisation_of_plasmon_and_onset": "across c", "lowest_plasmon_eV": 13.43, "interband_onset_eV": null, "reflectance_percent": {"450 nm": 62, "550 nm": 65, "633 nm": 66, "650 nm": 66}, "permittivity_at_633_nm": {"ε1": -6.2, "ε2": 36}, "dip_in_reflectance": {"wavelength_nm": 470, "reflectance_percent": 61}, "interband_ε2": {"0.5 eV": 33, "0.75 eV": 31, "1 eV": 37, "1.25 eV": 43, "1.5 eV": 51, "2 eV": 35, "3 eV": 23, "5 eV": 7.2}, "plasmonic_quality_−ε1/ε2_at_633_nm": 0.17, "colour_CIELAB": {"L*": 84, "a*": 0, "b*": 3, "C*": 3}, "sunlight_absorbed_by_an_opaque_piece_percent": 35, "daylight_through_a_10_nm_film_percent": 13, "width_of_hyperbolic_range_eV": 0.0, "absorption_of_a_small_sphere_in_water_um2_per_um3": {"400 to 700 nm": 9.7, "700 to 1350 nm": 3.0}, "mean_interband_ε2_from_800_to_2500_nm": 39}, "ground_state": {"method": "r²SCAN", "program": "dft", "energy_above_hull_meV_per_atom": 25, "magnetic_order": "none"}, "notes_on_the_results": {"notes": ["The free electrons' plasma energy is 5.22 eV (5.9 across c and 3.5 along c). The plasmon is given for light polarised across c, where the crystal conducts best. That polarisation's ε₁ first rises through zero at 0.93 eV, but with an ε₂ of 32 that is too damped to count as a plasmon. The lowest zero that is sharp, or has little loss, is the plasmon at 13.43 eV.", "Up to 8 eV, the mean ε₂ of the transitions between bands has a local peak of 53 at 1.4 eV. For light polarised across c, the ε₂ of the transitions between bands is already over 1 at 0.3 eV, the lowest energy that is looked at, so no onset is given. A clear window, in which it stays under 1 just above the plasmon, is looked for only where the plasmon lies under 5 eV.", "At 633 nm, depending on the polarisation, it reflects 64% across c and 70% along c, a contrast of 6 points.", "The absorption of a small sphere of it in water has no strong, clear peak between 0.5 and 5 eV, but rises to 73 μm² per μm³ by 5 eV. The sphere's plasmon needs ε₁ near −3.5 and a small ε₂.", "From 0.47 eV to 0.92 eV, ε₁ is negative for one polarisation and positive for another, and that is the widest of several such stretches. But to count as hyperbolic it has to be larger in size than ε₂ in both, and no such range is 0.05 eV wide. Within that stretch it comes nearest at 0.70 eV, where ε is −31 + 25i across c and 30 + 61i along c."]}, "run_times": {"this_property": ["r²SCAN single point with independent-particle optics (6 atoms, 726 k-points, 363-point k-mesh for the optics, 83 bands, k·p interpolation between the k-points): 48 s on 4 vCPUs (AMD EPYC)."]}}